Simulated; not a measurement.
{"material": "amorphous Zn₆₀Mg₂₁Ga₁₁In₈ oxide", "family": "amorphous oxide semiconductors", "design": {"base": "Zn", "second": "In", "second_percent": 8, "third": "Ga", "third_percent": 11, "fourth": "Mg", "fourth_percent": 21}, "nominal_atomic_percent": {"Ga": 5.25, "In": 3.82, "Mg": 10.02, "O": 52.27, "Zn": 28.64}, "method": "One cell of this glass, which learned potentials quenched from the melt and DFT then relaxed. One cell's values scatter about the glass's. Springs kept the hot anions from pairing. So fast a quench leaves more disorder than a real glass has, and the composition may really crystallise or unmix. VASP then calculated the cells in r²SCAN+rVV10 at one k-point, without spin. A cell counts as relaxed if no force is over 0.15 eV/Å. A learned potential proposes how the ions follow a strain or a field, and directions in which it slides are pinned. That can leave one cell's modulus a fifth too high. The moduli are Voigt's averages, an upper bound. Neighbours are counted within 1.32 times the cation's usual distance to its three nearest anions, and their means are over the cations. The mean bond length averages each kind of bond's median. The formation energy is from the elements' crystals and molecules, whose runs had their own cutoff and k-meshes, with no correction. The electrons' responses are plain r²SCAN's. ε∞ is from our DFT code, by perturbation theory on a 3×3×3 mesh, with the cells as VASP had relaxed them. The ions' part of κ is VASP's, with Born charges from a finite field at one k-point. The spectrum is VASP's, of independent electrons on a 3×3×3 mesh, with the empty bands raised by HSE06's shift. Tauc's line is fitted where α is 30,000 to 200,000 per cm, and no gap is given where it ends well below the cells' lowest transitions. The index is at 633 nm, from our DFT code's ε∞, with that spectrum's dispersion.", "check_against_measurements": {"summary": "Against measurements on dense films and bulk glasses of oxides and oxynitrides, this method's mean error, and its root-mean-square error in a change, were: density 1% low and 5% (45 cases); Young's modulus 18% low and 21% (29 cases); index 1% high and 3% (34 cases); dielectric constant κ 3% low and 37% (76 cases); Tauc gap 13% low and 23% (31 cases, and 1 with no value). Over amorphous materials of all sorts, they were 1% high and 2% for 50 bond lengths, and 1% high and 13% for 53 coordination numbers. No formation energy or thermal conductivity was compared. Those cases had ε∞ from VASP's finite field at one k-point, so the index and κ with our DFT code's ε∞ haven't been compared with measurements.", "properties": {"density": {"bar": "met", "least_change_taken_as_resolved": "12%"}, "Young's modulus": {"bar": "missed, with an error in a change of 21% (23% among films), against a bar of 11% and 64% for predicting no change", "least_change_taken_as_resolved": "26%"}, "refractive index": {"bar": "missed, with an error in a change of 4.1% among films, against a bar of 3.5% and 19% for predicting no change", "least_change_taken_as_resolved": "7%"}, "dielectric constant κ": {"bar": "missed, with an error in a change of 37% (45% among films), against a bar of 15% and 90% for predicting no change", "least_change_taken_as_resolved": "57%"}, "mean bond length": {"bar": "missed, with an error in a change of 2.7% among films, against a bar of 2% and 22% for predicting no change", "least_change_taken_as_resolved": "4%"}, "mean coordination number": {"bar": "missed, with an error in a change of 13% (15% among films), against a bar of 10% and 69% for predicting no change", "least_change_taken_as_resolved": "17%"}}}, "atoms_in_the_cell": {"Ga": 6, "In": 4, "Mg": 10, "O": 54, "Zn": 29}, "density_g_per_cm3": 5.132, "youngs_modulus_gpa": 99.665, "mean_coordination": 4.449, "mean_bond_length_angstrom": 2.002, "formation_energy_ev_per_atom": -1.875, "static_dielectric_constant": 11.388, "refractive_index": 2.02, "bulk_modulus_gpa": 97.802, "shear_modulus_gpa": 37.464, "electronic_dielectric_constant": 3.875, "hse06_gap_between_levels_at_gamma_ev": 2.657, "failures": [], "structure_from_the_learned_potential": {"cubic_cell_side_angstrom": 10.808, "positions_angstrom": {"Ga": [[3.941, 7.149, 4.136], [8.761, 1.522, 10.452], [7.3, 8.129, 7.7], [7.706, 3.68, 8.629], [9.886, 10.171, 1.578], [4.286, 8.056, 0.907]], "In": [[6.973, 6.518, 10.322], [1.343, 5.213, 3.369], [6.554, 5.74, 6.243], [0.072, 3.4, 9.036]], "Mg": [[9.703, 5.858, 6.807], [7.517, 9.502, 10.49], [9.542, 4.878, 0.747], [6.831, 3.829, 0.861], [5.874, 1.412, 10.449], [2.07, 1.56, 3.447], [1.231, 9.43, 3.863], [7.87, 0.523, 7.779], [3.207, 0.195, 1.09], [4.199, 6.464, 7.511]], "O": [[4.787, 4.558, 6.737], [7.347, 0.369, 9.646], [3.538, 5.365, 3.601], [3.503, 2.087, 7.208], [9.235, 2.244, 4.873], [0.215, 8.803, 2.044], [2.166, 1.867, 1.442], [1.434, 0.539, 5.189], [3.216, 6.568, 0.862], [7.662, 10.207, 4.278], [2.388, 5.722, 7.376], [9.987, 0.915, 2.566], [4.962, 7.204, 5.673], [0.378, 5.979, 1.73], [0.734, 8.105, 9.818], [8.121, 4.489, 7.003], [4.607, 10.417, 5.268], [0.678, 2.882, 7.049], [8.167, 7.235, 6.29], [8.985, 2.309, 8.729], [3.991, 1.07, 10.269], [2.161, 3.281, 9.418], [8.87, 6.798, 0.593], [6.654, 9.702, 7.139], [0.866, 3.2, 3.452], [4.846, 3.371, 1.238], [9.952, 0.061, 10.678], [6.456, 4.538, 4.543], [4.837, 8.151, 2.791], [5.145, 0.277, 1.917], [6.162, 6.688, 8.259], [10.21, 9.355, 4.703], [0.143, 7.456, 7.064], [10.152, 3.016, 0.188], [6.089, 3.033, 9.237], [8.121, 7.2, 3.323], [8.084, 9.616, 1.556], [9.781, 10.624, 7.526], [7.94, 4.678, 10.168], [3.754, 2.357, 4.223], [8.435, 4.179, 2.182], [6.746, 1.857, 3.685], [0.158, 5.327, 5.189], [6.184, 5.786, 1.425], [7.47, 1.911, 0.931], [2.173, 7.659, 4.369], [2.991, 9.196, 0.297], [10.428, 5.458, 8.796], [2.558, 10.46, 2.91], [1.592, 10.725, 8.455], [6.002, 8.292, 0.249], [6.746, 1.757, 6.661], [8.295, 8.208, 9.222], [3.645, 8.297, 7.933]], "Zn": [[7.513, 3.002, 5.358], [1.473, 7.658, 0.858], [7.352, 5.428, 3.093], [6.849, 8.052, 2.137], [1.255, 6.692, 8.557], [2.53, 3.796, 7.449], [0.347, 2.359, 1.657], [4.342, 10.036, 3.396], [3.291, 0.982, 5.667], [9.763, 7.288, 2.266], [8.538, 2.421, 2.873], [3.242, 2.867, 0.194], [10.762, 9.973, 9.205], [0.601, 0.895, 6.89], [10.352, 9.109, 6.579], [4.31, 5.199, 1.691], [4.468, 4.023, 4.852], [8.361, 8.488, 4.748], [9.489, 0.359, 4.486], [4.784, 9.117, 6.672], [2.727, 9.285, 9.196], [6.397, 0.422, 5.295], [5.029, 2.123, 2.764], [10.783, 3.321, 5.243], [7.04, 0.227, 2.472], [1.468, 6.694, 5.873], [9.826, 7.118, 9.771], [5.275, 2.746, 7.531], [2.787, 1.363, 8.858]]}}, "structure_relaxed_by_dft": {"cubic_cell_side_angstrom": 10.788, "positions_angstrom": {"Ga": [[3.946, 7.122, 4.126], [8.752, 1.52, 10.438], [7.302, 8.129, 7.687], [7.695, 3.668, 8.608], [9.869, 10.148, 1.584], [4.278, 8.035, 0.908]], "In": [[6.967, 6.501, 10.305], [1.342, 5.209, 3.354], [6.55, 5.74, 6.228], [0.067, 3.398, 9.015]], "Mg": [[9.699, 5.851, 6.786], [7.49, 9.482, 10.467], [9.535, 4.874, 0.746], [6.824, 3.82, 0.86], [5.858, 1.408, 10.441], [2.052, 1.553, 3.439], [1.223, 9.402, 3.851], [7.854, 0.535, 7.771], [3.201, 0.187, 1.089], [4.204, 6.449, 7.505]], "O": [[4.792, 4.549, 6.734], [7.327, 0.37, 9.634], [3.53, 5.34, 3.595], [3.494, 2.077, 7.194], [9.219, 2.241, 4.875], [0.218, 8.777, 2.052], [2.162, 1.851, 1.438], [1.403, 0.544, 5.162], [3.205, 6.54, 0.86], [7.645, 10.202, 4.261], [2.397, 5.708, 7.355], [9.973, 0.92, 2.572], [4.962, 7.196, 5.669], [0.373, 5.959, 1.712], [0.743, 8.092, 9.8], [8.115, 4.485, 6.981], [4.592, 10.399, 5.267], [0.682, 2.884, 7.037], [8.164, 7.224, 6.279], [8.977, 2.294, 8.701], [3.982, 1.045, 10.245], [2.149, 3.275, 9.399], [8.847, 6.788, 0.592], [6.643, 9.704, 7.124], [0.872, 3.198, 3.436], [4.842, 3.347, 1.225], [9.952, 0.064, 10.663], [6.434, 4.541, 4.533], [4.84, 8.133, 2.787], [5.134, 0.269, 1.905], [6.159, 6.683, 8.251], [10.193, 9.328, 4.691], [0.155, 7.436, 7.053], [10.125, 3.01, 0.184], [6.074, 3.027, 9.237], [8.096, 7.187, 3.324], [8.064, 9.606, 1.546], [9.744, 10.611, 7.5], [7.939, 4.661, 10.154], [3.732, 2.347, 4.218], [8.429, 4.177, 2.181], [6.724, 1.872, 3.684], [0.157, 5.325, 5.168], [6.167, 5.756, 1.407], [7.455, 1.905, 0.945], [2.168, 7.633, 4.336], [2.972, 9.174, 0.309], [10.41, 5.451, 8.775], [2.547, 10.437, 2.904], [1.576, 10.7, 8.42], [5.99, 8.276, 0.239], [6.739, 1.766, 6.66], [8.303, 8.218, 9.207], [3.625, 8.273, 7.918]], "Zn": [[7.501, 3.014, 5.36], [1.464, 7.635, 0.865], [7.324, 5.423, 3.079], [6.84, 8.065, 2.14], [1.267, 6.678, 8.544], [2.528, 3.785, 7.423], [0.346, 2.357, 1.647], [4.335, 10.019, 3.398], [3.261, 0.971, 5.659], [9.738, 7.27, 2.271], [8.538, 2.429, 2.891], [3.233, 2.856, 0.185], [10.727, 9.955, 9.181], [0.574, 0.899, 6.869], [10.337, 9.087, 6.57], [4.298, 5.166, 1.682], [4.458, 3.999, 4.855], [8.337, 8.483, 4.742], [9.479, 0.358, 4.492], [4.78, 9.103, 6.669], [2.707, 9.261, 9.186], [6.378, 0.438, 5.28], [5.008, 2.117, 2.761], [10.773, 3.314, 5.23], [7.035, 0.259, 2.451], [1.483, 6.686, 5.862], [9.813, 7.106, 9.753], [5.26, 2.735, 7.528], [2.772, 1.349, 8.84]]}}, "run_times": ["r²SCAN response to a field in our DFT code, 4 runs (96 to 103 atoms): 24 to 29 s each on one H100."]}